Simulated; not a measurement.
{"series": "A molecule breaks one of a surface atom's bonds (the etchant: HF; the proton's relay: none; the surface: Ge(100)-(2×1), with one F on each dimer atom; the site: 1; the atom's end groups at first: F; the kind of bond: one to the solid; the earlier steps' gas: F₂)", "what_changes": "the number of earlier steps on that atom, and where an atom has unlike bonds the one that breaks", "about": "These values are gathered from the members' own records, and the series may have further members that aren't given here. A pair of members is compared in the methods that have both. The methods disagree on it if two put it in opposite orders, each by more than any stated margin, and it's otherwise too close to tell if one is within that margin. Signs are counted likewise. A percentage is null where the mean size is within the margin. Agreement between methods doesn't show that they're right.", "quantities": [{"quantity": "the barrier from the lowest earlier minimum on the surface to the saddle, in eV", "methods_and_checks": ["Plane-wave PAW DFT on slabs in VASP 6.6.1, with no zero-point terms. A learned potential proposed the structures, r²SCAN+rVV10 converged them, and any other method is a single point on those. Where 17 saddles from the same search were set against experiments, mostly for small molecules on silicon and metals, r²SCAN+rVV10's energy from the gas was off by 0.38 eV on average (70% of their mean size), and too low in 16. Against seven measured activation energies of eliminations from silanes, halodisilanes and germanes in the gas, r²SCAN+rVV10 with zero-point terms was off by 0.18 eV on average (8%), and missed our mark on the changes between like reactions (0.28 eV off, or about 100% of their mean size). On those molecules ωB97M-V (7%) and CCSD(T) (5%) met our marks. The highest step of one atom's removal didn't predict the measured activation energies of eight whole etches of Si and SiO₂, and missed our mark. Three of those, all by halogens or their atoms, had a stage for which no path to a stable product was found, and the other five were off by 0.8 eV on average (about 80%). These checks, and any counts of repeated searches, are from calculations in our DFT code, another code. The quickest 26 of 28 steps that were searched afresh in both codes had the same sort of outcome, though in one a search found only a part of the path. Their r²SCAN+rVV10 barriers and other energies differed by a mean 0.018 eV (under 2%), and by at most 0.05 eV but for two reaction energies (0.13 and 0.28 eV), whose searches probably found different products. The other 2 weren't compared. RPBE has no dispersion term, so can put a state that dispersion binds, as it does a large adsorbed molecule, far too high. The methods' agreement is therefore also counted without it. A value “on a cluster” is a hybrid's on the slab, corrected to the named method on a cluster that is cut from it, and so isn't independent of that hybrid's."], "members": [{"member": "0, (*Ge)₂(*GeF)GeF, bond to *Ge (a back bond)", "r²SCAN+rVV10": 1.68, "HSE06-D3(BJ)": 1.85, "rev-vdW-DF2": 1.6, "RPBE": 1.67, "ωB97M-V on a cluster": 1.89}, {"member": "0, (*Ge)₂(*GeF)GeF, bond to *GeF (a dimer bond)", "r²SCAN+rVV10": 1.33, "HSE06-D3(BJ)": 1.4, "rev-vdW-DF2": 1.17, "RPBE": 1.21, "ωB97M-V on a cluster": 1.42}, {"member": "1, (*Ge)₂GeF₂, bond to *Ge (a back bond)", "r²SCAN+rVV10": 1.76, "HSE06-D3(BJ)": 1.81, "rev-vdW-DF2": 1.47, "RPBE": 1.33, "ωB97M-V on a cluster": 1.83}, {"member": "2, (*Ge)GeF₃, bond to *Ge (a back bond)", "note": "Its own record lists a doubt. Earlier steps left its group in a pit, and the value includes the relief of any strain there.", "r²SCAN+rVV10": 1.95, "HSE06-D3(BJ)": 2.11, "rev-vdW-DF2": 1.94, "RPBE": 1.92, "ωB97M-V on a cluster": 2.23}], "agreement": {"margin": 0.03, "all methods but RPBE and ωB97M-V on a cluster": {"on_each_member's_sign": {"agree": 4, "disagree": 0}, "on_each_pair's_order": {"agree": 5, "disagree": 1}}, "all methods": {"on_each_member's_sign": {"agree": 4, "disagree": 0}, "on_each_pair's_order": {"agree": 5, "disagree": 1}}, "HSE06-D3(BJ) against r²SCAN+rVV10": {"on_each_member's_sign": {"agree": 4, "disagree": 0}, "on_each_pair's_order": {"agree": 5, "disagree": 1}, "mean_difference": 0.112, "mean_absolute_difference_as_percent_of_the_mean_size": 6.7, "mean_absolute_difference_in_changes_between_members_as_percent_of_their_mean_size": 23.2}, "rev-vdW-DF2 against r²SCAN+rVV10": {"on_each_member's_sign": {"agree": 4, "disagree": 0}, "on_each_pair's_order": {"agree": 5, "disagree": 1}, "mean_difference": -0.135, "mean_absolute_difference_as_percent_of_the_mean_size": 8.0, "mean_absolute_difference_in_changes_between_members_as_percent_of_their_mean_size": 47.4}, "RPBE against r²SCAN+rVV10": {"on_each_member's_sign": {"agree": 4, "disagree": 0}, "on_each_pair's_order": {"agree": 5, "disagree": 1}, "mean_difference": -0.148, "mean_absolute_difference_as_percent_of_the_mean_size": 8.8, "mean_absolute_difference_in_changes_between_members_as_percent_of_their_mean_size": 69.6}, "ωB97M-V on a cluster against r²SCAN+rVV10": {"on_each_member's_sign": {"agree": 4, "disagree": 0}, "on_each_pair's_order": {"agree": 5, "disagree": 1}, "mean_difference": 0.162, "mean_absolute_difference_as_percent_of_the_mean_size": 9.7, "mean_absolute_difference_in_changes_between_members_as_percent_of_their_mean_size": 38.7}}}, {"quantity": "the largest rise on the whole way from the reactants to the products, any desorption included, in eV", "methods_and_checks": ["Plane-wave PAW DFT on slabs in VASP 6.6.1, with no zero-point terms. A learned potential proposed the structures, r²SCAN+rVV10 converged them, and any other method is a single point on those. Where 17 saddles from the same search were set against experiments, mostly for small molecules on silicon and metals, r²SCAN+rVV10's energy from the gas was off by 0.38 eV on average (70% of their mean size), and too low in 16. Against seven measured activation energies of eliminations from silanes, halodisilanes and germanes in the gas, r²SCAN+rVV10 with zero-point terms was off by 0.18 eV on average (8%), and missed our mark on the changes between like reactions (0.28 eV off, or about 100% of their mean size). On those molecules ωB97M-V (7%) and CCSD(T) (5%) met our marks. The highest step of one atom's removal didn't predict the measured activation energies of eight whole etches of Si and SiO₂, and missed our mark. Three of those, all by halogens or their atoms, had a stage for which no path to a stable product was found, and the other five were off by 0.8 eV on average (about 80%). These checks, and any counts of repeated searches, are from calculations in our DFT code, another code. The quickest 26 of 28 steps that were searched afresh in both codes had the same sort of outcome, though in one a search found only a part of the path. Their r²SCAN+rVV10 barriers and other energies differed by a mean 0.018 eV (under 2%), and by at most 0.05 eV but for two reaction energies (0.13 and 0.28 eV), whose searches probably found different products. The other 2 weren't compared. RPBE has no dispersion term, so can put a state that dispersion binds, as it does a large adsorbed molecule, far too high. The methods' agreement is therefore also counted without it. A value “on a cluster” is a hybrid's on the slab, corrected to the named method on a cluster that is cut from it, and so isn't independent of that hybrid's."], "members": [{"member": "0, (*Ge)₂(*GeF)GeF, bond to *Ge (a back bond)", "r²SCAN+rVV10": 1.68, "HSE06-D3(BJ)": 1.85, "rev-vdW-DF2": 1.6, "RPBE": 1.67, "ωB97M-V on a cluster": 1.89}, {"member": "0, (*Ge)₂(*GeF)GeF, bond to *GeF (a dimer bond)", "r²SCAN+rVV10": 1.33, "HSE06-D3(BJ)": 1.4, "rev-vdW-DF2": 1.17, "RPBE": 1.21, "ωB97M-V on a cluster": 1.42}, {"member": "1, (*Ge)₂GeF₂, bond to *Ge (a back bond)", "r²SCAN+rVV10": 1.76, "HSE06-D3(BJ)": 1.81, "rev-vdW-DF2": 1.47, "RPBE": 1.33, "ωB97M-V on a cluster": 1.83}, {"member": "2, (*Ge)GeF₃, bond to *Ge (a back bond)", "note": "Its own record lists a doubt. Earlier steps left its group in a pit, and the value includes the relief of any strain there.", "r²SCAN+rVV10": 1.95, "HSE06-D3(BJ)": 2.11, "rev-vdW-DF2": 1.94, "RPBE": 1.92, "ωB97M-V on a cluster": 2.23}], "agreement": {"margin": 0.03, "all methods but RPBE and ωB97M-V on a cluster": {"on_each_member's_sign": {"agree": 4, "disagree": 0}, "on_each_pair's_order": {"agree": 5, "disagree": 1}}, "all methods": {"on_each_member's_sign": {"agree": 4, "disagree": 0}, "on_each_pair's_order": {"agree": 5, "disagree": 1}}, "HSE06-D3(BJ) against r²SCAN+rVV10": {"on_each_member's_sign": {"agree": 4, "disagree": 0}, "on_each_pair's_order": {"agree": 5, "disagree": 1}, "mean_difference": 0.112, "mean_absolute_difference_as_percent_of_the_mean_size": 6.7, "mean_absolute_difference_in_changes_between_members_as_percent_of_their_mean_size": 23.2}, "rev-vdW-DF2 against r²SCAN+rVV10": {"on_each_member's_sign": {"agree": 4, "disagree": 0}, "on_each_pair's_order": {"agree": 5, "disagree": 1}, "mean_difference": -0.135, "mean_absolute_difference_as_percent_of_the_mean_size": 8.0, "mean_absolute_difference_in_changes_between_members_as_percent_of_their_mean_size": 47.4}, "RPBE against r²SCAN+rVV10": {"on_each_member's_sign": {"agree": 4, "disagree": 0}, "on_each_pair's_order": {"agree": 5, "disagree": 1}, "mean_difference": -0.148, "mean_absolute_difference_as_percent_of_the_mean_size": 8.8, "mean_absolute_difference_in_changes_between_members_as_percent_of_their_mean_size": 69.6}, "ωB97M-V on a cluster against r²SCAN+rVV10": {"on_each_member's_sign": {"agree": 4, "disagree": 0}, "on_each_pair's_order": {"agree": 5, "disagree": 1}, "mean_difference": 0.162, "mean_absolute_difference_as_percent_of_the_mean_size": 9.7, "mean_absolute_difference_in_changes_between_members_as_percent_of_their_mean_size": 38.7}}}, {"quantity": "the saddle's energy from the gas, in eV", "methods_and_checks": ["Plane-wave PAW DFT on slabs in VASP 6.6.1, with no zero-point terms. A learned potential proposed the structures, r²SCAN+rVV10 converged them, and any other method is a single point on those. Where 17 saddles from the same search were set against experiments, mostly for small molecules on silicon and metals, r²SCAN+rVV10's energy from the gas was off by 0.38 eV on average (70% of their mean size), and too low in 16. Against seven measured activation energies of eliminations from silanes, halodisilanes and germanes in the gas, r²SCAN+rVV10 with zero-point terms was off by 0.18 eV on average (8%), and missed our mark on the changes between like reactions (0.28 eV off, or about 100% of their mean size). On those molecules ωB97M-V (7%) and CCSD(T) (5%) met our marks. The highest step of one atom's removal didn't predict the measured activation energies of eight whole etches of Si and SiO₂, and missed our mark. Three of those, all by halogens or their atoms, had a stage for which no path to a stable product was found, and the other five were off by 0.8 eV on average (about 80%). These checks, and any counts of repeated searches, are from calculations in our DFT code, another code. The quickest 26 of 28 steps that were searched afresh in both codes had the same sort of outcome, though in one a search found only a part of the path. Their r²SCAN+rVV10 barriers and other energies differed by a mean 0.018 eV (under 2%), and by at most 0.05 eV but for two reaction energies (0.13 and 0.28 eV), whose searches probably found different products. The other 2 weren't compared. RPBE has no dispersion term, so can put a state that dispersion binds, as it does a large adsorbed molecule, far too high. The methods' agreement is therefore also counted without it. A value “on a cluster” is a hybrid's on the slab, corrected to the named method on a cluster that is cut from it, and so isn't independent of that hybrid's."], "members": [{"member": "0, (*Ge)₂(*GeF)GeF, bond to *Ge (a back bond)", "r²SCAN+rVV10": 1.09, "HSE06-D3(BJ)": 1.38, "rev-vdW-DF2": 1.11, "RPBE": 1.53, "ωB97M-V on a cluster": 1.39}, {"member": "0, (*Ge)₂(*GeF)GeF, bond to *GeF (a dimer bond)", "r²SCAN+rVV10": 0.75, "HSE06-D3(BJ)": 0.94, "rev-vdW-DF2": 0.67, "RPBE": 1.07, "ωB97M-V on a cluster": 0.93}, {"member": "1, (*Ge)₂GeF₂, bond to *Ge (a back bond)", "r²SCAN+rVV10": 1.19, "HSE06-D3(BJ)": 1.37, "rev-vdW-DF2": 1.01, "RPBE": 1.25, "ωB97M-V on a cluster": 1.34}, {"member": "2, (*Ge)GeF₃, bond to *Ge (a back bond)", "note": "Its own record lists a doubt. Earlier steps left its group in a pit, and the value includes the relief of any strain there.", "r²SCAN+rVV10": 1.3, "HSE06-D3(BJ)": 1.6, "rev-vdW-DF2": 1.39, "RPBE": 1.76, "ωB97M-V on a cluster": 1.67}], "agreement": {"margin": 0.03, "all methods but RPBE and ωB97M-V on a cluster": {"on_each_member's_sign": {"agree": 4, "disagree": 0}, "on_each_pair's_order": {"agree": 5, "disagree": 1}}, "all methods": {"on_each_member's_sign": {"agree": 4, "disagree": 0}, "on_each_pair's_order": {"agree": 5, "disagree": 1}}, "HSE06-D3(BJ) against r²SCAN+rVV10": {"on_each_member's_sign": {"agree": 4, "disagree": 0}, "on_each_pair's_order": {"agree": 5, "disagree": 0, "too_close_to_tell": 1}, "mean_difference": 0.24, "mean_absolute_difference_as_percent_of_the_mean_size": 22.2, "mean_absolute_difference_in_changes_between_members_as_percent_of_their_mean_size": 26.3}, "rev-vdW-DF2 against r²SCAN+rVV10": {"on_each_member's_sign": {"agree": 4, "disagree": 0}, "on_each_pair's_order": {"agree": 5, "disagree": 1}, "mean_difference": -0.0375, "mean_absolute_difference_as_percent_of_the_mean_size": 8.5, "mean_absolute_difference_in_changes_between_members_as_percent_of_their_mean_size": 52.0}, "RPBE against r²SCAN+rVV10": {"on_each_member's_sign": {"agree": 4, "disagree": 0}, "on_each_pair's_order": {"agree": 5, "disagree": 1}, "mean_difference": 0.32, "mean_absolute_difference_as_percent_of_the_mean_size": 29.6, "mean_absolute_difference_in_changes_between_members_as_percent_of_their_mean_size": 75.4}, "ωB97M-V on a cluster against r²SCAN+rVV10": {"on_each_member's_sign": {"agree": 4, "disagree": 0}, "on_each_pair's_order": {"agree": 5, "disagree": 1}, "mean_difference": 0.25, "mean_absolute_difference_as_percent_of_the_mean_size": 23.1, "mean_absolute_difference_in_changes_between_members_as_percent_of_their_mean_size": 44.6}}}, {"quantity": "the adsorption energy, in eV", "methods_and_checks": ["Plane-wave PAW DFT on slabs in VASP 6.6.1, with no zero-point terms. A learned potential proposed the structures, r²SCAN+rVV10 converged them, and any other method is a single point on those. Where 17 saddles from the same search were set against experiments, mostly for small molecules on silicon and metals, r²SCAN+rVV10's energy from the gas was off by 0.38 eV on average (70% of their mean size), and too low in 16. Against seven measured activation energies of eliminations from silanes, halodisilanes and germanes in the gas, r²SCAN+rVV10 with zero-point terms was off by 0.18 eV on average (8%), and missed our mark on the changes between like reactions (0.28 eV off, or about 100% of their mean size). On those molecules ωB97M-V (7%) and CCSD(T) (5%) met our marks. The highest step of one atom's removal didn't predict the measured activation energies of eight whole etches of Si and SiO₂, and missed our mark. Three of those, all by halogens or their atoms, had a stage for which no path to a stable product was found, and the other five were off by 0.8 eV on average (about 80%). These checks, and any counts of repeated searches, are from calculations in our DFT code, another code. The quickest 26 of 28 steps that were searched afresh in both codes had the same sort of outcome, though in one a search found only a part of the path. Their r²SCAN+rVV10 barriers and other energies differed by a mean 0.018 eV (under 2%), and by at most 0.05 eV but for two reaction energies (0.13 and 0.28 eV), whose searches probably found different products. The other 2 weren't compared. RPBE has no dispersion term, so can put a state that dispersion binds, as it does a large adsorbed molecule, far too high. The methods' agreement is therefore also counted without it. A value “on a cluster” is a hybrid's on the slab, corrected to the named method on a cluster that is cut from it, and so isn't independent of that hybrid's."], "members": [{"member": "0, (*Ge)₂(*GeF)GeF, bond to *Ge (a back bond)", "r²SCAN+rVV10": -0.58, "HSE06-D3(BJ)": -0.47, "rev-vdW-DF2": -0.49, "RPBE": -0.13, "ωB97M-V on a cluster": -0.5}, {"member": "0, (*Ge)₂(*GeF)GeF, bond to *GeF (a dimer bond)", "r²SCAN+rVV10": -0.58, "HSE06-D3(BJ)": -0.47, "rev-vdW-DF2": -0.5, "RPBE": -0.14, "ωB97M-V on a cluster": -0.49}, {"member": "1, (*Ge)₂GeF₂, bond to *Ge (a back bond)", "r²SCAN+rVV10": -0.57, "HSE06-D3(BJ)": -0.44, "rev-vdW-DF2": -0.46, "RPBE": -0.07, "ωB97M-V on a cluster": -0.49}, {"member": "2, (*Ge)GeF₃, bond to *Ge (a back bond)", "note": "Its own record lists a doubt. Earlier steps left its group in a pit, and the value includes the relief of any strain there.", "r²SCAN+rVV10": -0.65, "HSE06-D3(BJ)": -0.51, "rev-vdW-DF2": -0.55, "RPBE": -0.15, "ωB97M-V on a cluster": -0.57}], "agreement": {"margin": 0.03, "all methods but RPBE and ωB97M-V on a cluster": {"on_each_member's_sign": {"agree": 4, "disagree": 0}, "on_each_pair's_order": {"agree": 3, "disagree": 0, "too_close_to_tell": 3}}, "all methods": {"on_each_member's_sign": {"agree": 4, "disagree": 0}, "on_each_pair's_order": {"agree": 1, "disagree": 0, "too_close_to_tell": 5}}, "HSE06-D3(BJ) against r²SCAN+rVV10": {"on_each_member's_sign": {"agree": 4, "disagree": 0}, "on_each_pair's_order": {"agree": 3, "disagree": 0, "too_close_to_tell": 3}, "mean_difference": 0.122, "mean_absolute_difference_as_percent_of_the_mean_size": 20.6, "mean_absolute_difference_in_changes_between_members_as_percent_of_their_mean_size": 45.8}, "rev-vdW-DF2 against r²SCAN+rVV10": {"on_each_member's_sign": {"agree": 4, "disagree": 0}, "on_each_pair's_order": {"agree": 3, "disagree": 0, "too_close_to_tell": 3}, "mean_difference": 0.095, "mean_absolute_difference_as_percent_of_the_mean_size": 16.0, "mean_absolute_difference_in_changes_between_members_as_percent_of_their_mean_size": 41.7}, "RPBE against r²SCAN+rVV10": {"on_each_member's_sign": {"agree": 4, "disagree": 0}, "on_each_pair's_order": {"agree": 1, "disagree": 0, "too_close_to_tell": 5}, "mean_difference": 0.472, "mean_absolute_difference_as_percent_of_the_mean_size": 79.4, "mean_absolute_difference_in_changes_between_members_as_percent_of_their_mean_size": 95.8}, "ωB97M-V on a cluster against r²SCAN+rVV10": {"on_each_member's_sign": {"agree": 4, "disagree": 0}, "on_each_pair's_order": {"agree": 3, "disagree": 0, "too_close_to_tell": 3}, "mean_difference": 0.0825, "mean_absolute_difference_as_percent_of_the_mean_size": 13.9, "mean_absolute_difference_in_changes_between_members_as_percent_of_their_mean_size": 12.5}}}, {"quantity": "the reaction energy, in eV", "methods_and_checks": ["Plane-wave PAW DFT on slabs in VASP 6.6.1, with no zero-point terms. A learned potential proposed the structures, r²SCAN+rVV10 converged them, and any other method is a single point on those. Where 17 saddles from the same search were set against experiments, mostly for small molecules on silicon and metals, r²SCAN+rVV10's energy from the gas was off by 0.38 eV on average (70% of their mean size), and too low in 16. Against seven measured activation energies of eliminations from silanes, halodisilanes and germanes in the gas, r²SCAN+rVV10 with zero-point terms was off by 0.18 eV on average (8%), and missed our mark on the changes between like reactions (0.28 eV off, or about 100% of their mean size). On those molecules ωB97M-V (7%) and CCSD(T) (5%) met our marks. The highest step of one atom's removal didn't predict the measured activation energies of eight whole etches of Si and SiO₂, and missed our mark. Three of those, all by halogens or their atoms, had a stage for which no path to a stable product was found, and the other five were off by 0.8 eV on average (about 80%). These checks, and any counts of repeated searches, are from calculations in our DFT code, another code. The quickest 26 of 28 steps that were searched afresh in both codes had the same sort of outcome, though in one a search found only a part of the path. Their r²SCAN+rVV10 barriers and other energies differed by a mean 0.018 eV (under 2%), and by at most 0.05 eV but for two reaction energies (0.13 and 0.28 eV), whose searches probably found different products. The other 2 weren't compared. RPBE has no dispersion term, so can put a state that dispersion binds, as it does a large adsorbed molecule, far too high. The methods' agreement is therefore also counted without it. A value “on a cluster” is a hybrid's on the slab, corrected to the named method on a cluster that is cut from it, and so isn't independent of that hybrid's."], "members": [{"member": "0, (*Ge)₂(*GeF)GeF, bond to *Ge (a back bond)", "r²SCAN+rVV10": 0.11, "HSE06-D3(BJ)": 0.37, "rev-vdW-DF2": 0.24, "RPBE": 0.62, "ωB97M-V on a cluster": 0.23}, {"member": "0, (*Ge)₂(*GeF)GeF, bond to *GeF (a dimer bond)", "r²SCAN+rVV10": -0.94, "HSE06-D3(BJ)": -0.69, "rev-vdW-DF2": -0.75, "RPBE": -0.2, "ωB97M-V on a cluster": -0.93}, {"member": "1, (*Ge)₂GeF₂, bond to *Ge (a back bond)", "r²SCAN+rVV10": -0.03, "HSE06-D3(BJ)": 0.17, "rev-vdW-DF2": 0.12, "RPBE": 0.42, "ωB97M-V on a cluster": -0.02}, {"member": "2, (*Ge)GeF₃, bond to *Ge (a back bond)", "note": "Its own record lists a doubt. Earlier steps left its group in a pit, and the value includes the relief of any strain there.", "r²SCAN+rVV10": 0.46, "HSE06-D3(BJ)": 0.31, "rev-vdW-DF2": 0.42, "RPBE": -0.52, "ωB97M-V on a cluster": 0.32}], "agreement": {"margin": 0.03, "all methods but RPBE and ωB97M-V on a cluster": {"on_each_member's_sign": {"agree": 3, "disagree": 0, "too_close_to_tell": 1}, "on_each_pair's_order": {"agree": 5, "disagree": 1}}, "all methods": {"on_each_member's_sign": {"agree": 2, "disagree": 1, "too_close_to_tell": 1}, "on_each_pair's_order": {"agree": 3, "disagree": 3}}, "HSE06-D3(BJ) against r²SCAN+rVV10": {"on_each_member's_sign": {"agree": 3, "disagree": 0, "too_close_to_tell": 1}, "on_each_pair's_order": {"agree": 5, "disagree": 1}, "mean_difference": 0.14, "mean_absolute_difference_as_percent_of_the_mean_size": 55.8, "mean_absolute_difference_in_changes_between_members_as_percent_of_their_mean_size": 29.5}, "rev-vdW-DF2 against r²SCAN+rVV10": {"on_each_member's_sign": {"agree": 3, "disagree": 0, "too_close_to_tell": 1}, "on_each_pair's_order": {"agree": 6, "disagree": 0}, "mean_difference": 0.107, "mean_absolute_difference_as_percent_of_the_mean_size": 33.1, "mean_absolute_difference_in_changes_between_members_as_percent_of_their_mean_size": 16.4}, "RPBE against r²SCAN+rVV10": {"on_each_member's_sign": {"agree": 2, "disagree": 1, "too_close_to_tell": 1}, "on_each_pair's_order": {"agree": 3, "disagree": 3}, "mean_difference": 0.18, "mean_absolute_difference_as_percent_of_the_mean_size": 174.0, "mean_absolute_difference_in_changes_between_members_as_percent_of_their_mean_size": 120.3}, "ωB97M-V on a cluster against r²SCAN+rVV10": {"on_each_member's_sign": {"agree": 3, "disagree": 0, "too_close_to_tell": 1}, "on_each_pair's_order": {"agree": 6, "disagree": 0}, "mean_difference": 0.0, "mean_absolute_difference_as_percent_of_the_mean_size": 18.2, "mean_absolute_difference_in_changes_between_members_as_percent_of_their_mean_size": 18.0}}}]}